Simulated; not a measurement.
{"material": "Pt₃Sn(111) on AlPO₄(10−12) (berlinite structure)", "family": "metal films on oxides and halides", "design": {"metal": "Pt3Sn(111)", "substrate": "AlPO4(10-12)"}, "interface": "Pt₃Sn(111) on AlPO₄(10−12) (berlinite structure)", "metal_structure": "L1₂", "model": "A clean film on a clean face, at 0 K. It is strained to a common cell with at least six of its atoms to a layer, and never to a smaller one or a multiple of that, even where the two lattices match, so it usually meets the face at many different sites. The work of adhesion is the work to part them, or twice the metal's surface energy if that is less. The contact angle follows from it by the Young–Dupré equation.", "method": "r²SCAN+rVV10 with PAW, in the DFT code. The learned potential PET-MAD searched for the face's reconstruction and the film's placing, and DFT relaxed the lowest that it found, with the ceramic's lower half held and the film's outer layers rigid. There is no dipole correction. The search had left different reconstructions on the slab's top and its underside, and the film was laid on each. The first is the top's, and the second is the underside's, copied to the top. The work is counted from the more stable interface, which is the second, to the lower of the two bare slabs and of the two free films. The structures, the distances and the work before the sides relax are that interface's. The ceramic's surface energy is that of a slab with the lower of those two reconstructions on both sides, by r²SCAN+rVV10, with its own PAW datasets and a smooth cutoff centred on 540 eV. Each material's crystal, the ceramic's surface energy and the metal's were calculated once beforehand, and aren't among this design's timed runs. The crystals are from the DFT code, and a surface energy whose method isn't given above is from the DFT code.", "check_against_measurements": {"summary": "The work of adhesion was compared with published wetting, mostly read at second hand (Harding 1970, Ogino 1973, Li 1992, Gladkikh 2015, and others). Nearly all is of liquid drops, whose works were divided by 0.78, the median ratio of the liquids' measured tensions to the calculated surface energies. On 46 pairs, changes were 0.73 J/m² off, against 0.84 for predicting none, but changes of substrate alone were no better than predicting none, and Fe, Co and Ni on silica came out about 1 J/m² too low. So the least change is supported only for a change of metal. A single contact angle, fitted to all pairs, does better, at 0.60. Pairs that reacted in the laboratory were left out, though some are allowed here, such as Ti on MgO. The angle was not scored, and the height and the barrier are unchecked. Three pairs that were found later, on Y₂O₃ and BaTiO₃, were missed by 0.4 to 0.6 J/m², and leave those figures nearly as they are. Only 16 of the listed crystals were compared, so the rest are unchecked, as are films of Sb, Bi and compounds.", "properties": {"work of adhesion": {"bar": "missed, with an error in a change of 0.73 J/m² where at most 0.45 was allowed, and 73% of signs right where 80% were needed", "least_change_taken_as_resolved": "0.8 J/m²"}}, "failed": {"a work of adhesion's change between two substrates": "an error in a change of 0.68 J/m², against a bar of 0.45 and 0.60 for predicting no change"}}, "warnings": ["The film is perfectly ordered, and none of its elements is let gather at a face. Its contact angle is only formal."], "caution": "Some of these results are doubtful; see the notes after them.", "work_of_adhesion_J_per_m2": 0.65, "work_to_part_J_per_m2": 0.65, "work_to_part_before_sides_relax_J_per_m2": 1.41, "work_to_part_by_PET_MAD_J_per_m2": 0.3, "given_back_as_sides_relax_J_per_m2": {"film": 0.08, "ceramic": 0.69}, "contact_angle_degrees": 128, "metal_surface_energy_J_per_m2": 1.71, "ceramic_surface_energy_mean_of_both_faces_J_per_m2": 1.08, "first_layer_above_highest_ceramic_atom_angstrom": 2.22, "first_layer_to_nearest_ceramic_atom": {"Pt–O": {"least_angstrom": 2.13, "mean_angstrom": 3.28, "film_atoms": 15, "film_atoms_near_the_least": 1, "near_means_within_angstrom": 0.35}, "Pt–Al": {"least_angstrom": 2.48, "mean_angstrom": 3.82, "film_atoms": 15, "film_atoms_near_the_least": 2, "near_means_within_angstrom": 0.35}, "Pt–P": {"least_angstrom": 3.41, "mean_angstrom": 4.13, "film_atoms": 15, "film_atoms_near_the_least": 2, "near_means_within_angstrom": 0.35}, "Sn–O": {"least_angstrom": 2.06, "mean_angstrom": 2.83, "film_atoms": 5, "film_atoms_near_the_least": 2, "near_means_within_angstrom": 0.35}, "Sn–Al": {"least_angstrom": 3.59, "mean_angstrom": 3.97, "film_atoms": 5, "film_atoms_near_the_least": 3, "near_means_within_angstrom": 0.35}, "Sn–P": {"least_angstrom": 3.29, "mean_angstrom": 3.69, "film_atoms": 5, "film_atoms_near_the_least": 2, "near_means_within_angstrom": 0.35}}, "in_the_top_angstrom_of_a_cell_of_the_bare_face": "5 O, for the reconstruction under the film", "area_angstrom2": 135.0, "film_principal_strains": [-0.0039, -0.0267], "angle_as_laid_between_film_shortest_in_plane_bond_and_face_shortest_repeat_degrees": 29.4, "k_mesh": [3, 2, 1], "electron_barrier_with_HSE06_edges_eV": 3.84, "ceramic_HSE06_gap_on_its_mesh_eV": 7.84, "barrier_range_over_the_middle_atoms_eV": 0.8, "barrier_definition": "The bulk's HSE06 conduction edge, lined up on the electrostatic potential at the slab's middle atoms, less the slab's r²SCAN+rVV10 Fermi level. The range is the span of those atoms' line-ups. That span is between single sites of a thin, relaxed slab, and isn't the mean's error. In 173 test designs the innermost atoms alone moved the mean by at most about 0.25 eV.", "crystals": ["AlPO₄ is indexed in P3221, with a = 4.892 Å, c = 10.889 Å, as DFT relaxed it. It started from the Crystallography Open Database's entry 9006404, which PET-MAD relaxed first.", "Pt₃Sn is indexed in Pm-3m, with a = 4.010 Å, as DFT relaxed it. It started from the Crystallography Open Database's entry 1523555, which PET-MAD relaxed first."], "structure_relaxed_by_PET_MAD": {"cell_angstrom": [[3.269, -9.221, 0.0], [14.638, 0.0, 0.0], [0.0, 0.0, 29.27]], "elements": ["O", "O", "O", "O", "Al", "Al", "P", "P", "O", "O", "O", "O", "O", "O", "O", "O", "Al", "Al", "P", "P", "O", "O", "O", "O", "O", "O", "O", "O", "P", "P", "Al", "Al", "O", "O", "O", "O", "O", "O", "O", "O", "Al", "Al", "P", "P", "O", "O", "O", "O", "O", "O", "O", "O", "Al", "Al", "P", "P", "O", "O", "O", "O", "O", "O", "O", "O", "P", "P", "Al", "Al", "O", "O", "O", "O", "O", "O", "O", "O", "Al", "Al", "P", "P", "O", "O", "O", "O", "O", "O", "O", "O", "Al", "Al", "P", "P", "O", "O", "O", "O", "O", "O", "O", "O", "P", "P", "Al", "Al", "O", "O", "O", "O", "Pt", "Pt", "Pt", "Pt", "Pt", "Pt", "Pt", "Pt", "Pt", "Pt", "Pt", "Pt", "Pt", "Pt", "Pt", "Sn", "Sn", "Sn", "Sn", "Sn", "Pt", "Pt", "Pt", "Pt", "Pt", "Pt", "Pt", "Pt", "Pt", "Pt", "Pt", "Pt", "Pt", "Pt", "Pt", "Sn", "Sn", "Sn", "Sn", "Sn", "Pt", "Pt", "Pt", "Pt", "Pt", "Pt", "Pt", "Pt", "Pt", "Pt", "Pt", "Pt", "Pt", "Pt", "Pt", "Sn", "Sn", "Sn", "Sn", "Sn", "Pt", "Pt", "Pt", "Pt", "Pt", "Pt", "Pt", "Pt", "Pt", "Pt", "Pt", "Pt", "Pt", "Pt", "Pt", "Sn", "Sn", "Sn", "Sn", "Sn"], "positions_angstrom": [[14.556, -4.508, 5.5], [16.19, -9.118, 5.5], [7.607, -4.986, 5.698], [5.972, -0.375, 5.698], [6.12, -4.339, 6.578], [7.754, -8.949, 6.578], [13.408, -4.277, 6.524], [15.042, -8.887, 6.524], [9.631, -3.502, 6.206], [11.266, -8.113, 6.206], [4.038, -7.967, 6.301], [2.404, -3.357, 6.301], [12.474, -5.483, 6.6], [10.839, -0.872, 6.6], [5.075, -5.73, 6.672], [3.44, -1.119, 6.672], [17.453, -9.068, 6.848], [15.818, -4.457, 6.848], [8.536, -4.394, 6.794], [10.171, -9.005, 6.794], [12.492, -3.057, 6.367], [14.127, -7.667, 6.367], [6.528, -7.723, 6.532], [4.894, -3.112, 6.532], [14.327, -4.064, 7.758], [15.962, -8.674, 7.758], [7.432, -3.61, 7.563], [9.066, -8.22, 7.563], [5.172, -7.215, 7.008], [3.538, -2.605, 7.008], [10.898, -2.571, 6.966], [12.533, -7.181, 6.966], [9.191, -5.428, 7.722], [7.557, -0.817, 7.722], [16.612, -5.625, 7.93], [14.977, -1.015, 7.93], [4.978, -7.388, 8.524], [3.343, -2.778, 8.524], [10.481, -2.66, 8.684], [12.116, -7.27, 8.684], [9.054, -5.771, 9.461], [7.42, -1.161, 9.461], [14.74, -1.158, 9.464], [16.375, -5.768, 9.464], [12.875, -5.079, 9.555], [11.241, -0.469, 9.555], [5.719, -4.921, 9.564], [4.084, -0.31, 9.564], [13.861, -2.377, 9.752], [15.496, -6.988, 9.752], [8.105, -7.186, 9.836], [6.471, -2.576, 9.836], [4.72, -6.314, 9.888], [3.085, -1.703, 9.888], [10.406, -1.707, 9.888], [12.04, -6.318, 9.888], [15.644, -4.514, 9.94], [17.279, -9.124, 9.94], [8.137, -4.417, 10.112], [9.77, -9.028, 10.114], [3.081, -5.862, 10.158], [1.446, -1.258, 10.161], [10.628, -5.842, 10.128], [8.993, -1.235, 10.125], [6.695, -3.997, 10.324], [8.329, -8.608, 10.324], [14.022, -4.01, 10.23], [15.653, -8.621, 10.297], [10.913, -2.468, 11.119], [12.548, -7.09, 11.116], [5.129, -7.098, 11.421], [3.526, -2.509, 11.395], [6.388, -4.048, 11.855], [8.018, -8.652, 11.857], [13.628, -3.957, 11.933], [15.335, -8.605, 12.036], [10.648, -2.638, 12.826], [12.281, -7.294, 12.824], [4.922, -7.195, 12.941], [3.292, -2.596, 12.91], [14.461, -1.888, 13.128], [16.073, -6.507, 13.193], [8.957, -6.102, 12.005], [7.326, -1.478, 12.018], [4.198, -8.478, 13.339], [2.56, -3.874, 13.293], [9.648, -4.04, 13.297], [11.258, -8.664, 13.353], [6.313, -2.649, 12.919], [7.925, -7.249, 12.913], [13.633, -3.174, 13.236], [15.278, -7.814, 13.353], [4.162, -6.001, 13.506], [2.539, -1.388, 13.445], [11.248, -5.924, 13.24], [9.601, -1.3, 13.285], [6.341, -7.161, 13.573], [4.71, -2.556, 13.562], [12.182, -2.777, 13.606], [13.796, -7.432, 13.636], [9.776, -5.55, 13.186], [8.11, -0.962, 13.248], [2.554, -5.47, 14.069], [0.947, -0.884, 14.054], [14.202, -4.126, 14.286], [15.813, -8.709, 14.462], [7.318, -1.83, 14.288], [8.96, -6.376, 14.269], [7.139, -4.069, 16.873], [6.142, -9.554, 16.77], [16.621, -5.775, 16.485], [12.392, -2.244, 16.8], [11.357, -7.702, 16.847], [9.693, -2.989, 16.847], [8.688, -8.505, 16.875], [4.477, -4.734, 16.773], [18.163, -10.304, 16.45], [13.95, -6.599, 16.862], [10.673, -10.514, 16.815], [6.47, -6.766, 16.828], [2.196, -3.058, 16.758], [15.877, -8.673, 16.58], [11.669, -4.941, 16.858], [9.14, -5.853, 16.509], [4.861, -2.109, 16.497], [3.939, -7.63, 16.637], [14.351, -3.995, 16.334], [13.323, -9.531, 16.638], [8.094, -7.02, 19.146], [3.845, -3.338, 19.124], [17.532, -8.855, 18.978], [13.292, -5.15, 19.146], [9.084, -1.48, 19.124], [10.705, -6.175, 19.155], [6.463, -2.473, 19.14], [5.494, -8.022, 19.131], [15.897, -4.357, 19.094], [14.967, -9.784, 19.04], [8.667, -4.282, 19.166], [7.654, -9.839, 19.146], [3.427, -6.134, 19.082], [13.894, -2.405, 19.113], [12.899, -7.955, 19.153], [10.26, -8.915, 19.064], [5.998, -5.209, 19.076], [1.761, -1.512, 19.006], [15.49, -7.051, 19.0], [11.241, -3.321, 19.08], [10.181, -4.616, 21.455], [9.215, -10.148, 21.455], [4.98, -6.46, 21.455], [15.382, -2.771, 21.455], [14.416, -8.304, 21.455], [7.58, -5.538, 21.455], [3.345, -1.849, 21.455], [17.017, -7.382, 21.455], [12.782, -3.694, 21.455], [11.816, -9.226, 21.455], [9.698, -7.382, 21.455], [5.462, -3.694, 21.455], [4.496, -9.226, 21.455], [14.899, -5.538, 21.455], [10.664, -1.849, 21.455], [8.063, -2.772, 21.455], [7.097, -8.304, 21.455], [2.862, -4.616, 21.455], [16.534, -10.148, 21.455], [12.298, -6.46, 21.455], [7.035, -4.001, 23.77], [6.069, -9.534, 23.77], [16.472, -5.845, 23.77], [12.237, -2.157, 23.77], [11.271, -7.689, 23.77], [9.636, -3.079, 23.77], [8.67, -8.611, 23.77], [4.434, -4.923, 23.77], [18.107, -10.456, 23.77], [13.871, -6.767, 23.77], [10.788, -10.456, 23.77], [6.552, -6.767, 23.77], [2.317, -3.079, 23.77], [15.989, -8.611, 23.77], [11.754, -4.923, 23.77], [9.153, -5.845, 23.77], [4.918, -2.157, 23.77], [3.952, -7.689, 23.77], [14.354, -4.001, 23.77], [13.388, -9.534, 23.77]]}, "structure_relaxed_by_DFT": {"cell_angstrom": [[3.269, -9.221, 0.0], [14.638, 0.0, 0.0], [0.0, 0.0, 29.27]], "elements": ["O", "O", "O", "O", "Al", "Al", "P", "P", "O", "O", "O", "O", "O", "O", "O", "O", "Al", "Al", "P", "P", "O", "O", "O", "O", "O", "O", "O", "O", "P", "P", "Al", "Al", "O", "O", "O", "O", "O", "O", "O", "O", "Al", "Al", "P", "P", "O", "O", "O", "O", "O", "O", "O", "O", "Al", "Al", "P", "P", "O", "O", "O", "O", "O", "O", "O", "O", "P", "P", "Al", "Al", "O", "O", "O", "O", "O", "O", "O", "O", "Al", "Al", "P", "P", "O", "O", "O", "O", "O", "O", "O", "O", "Al", "Al", "P", "P", "O", "O", "O", "O", "O", "O", "O", "O", "P", "P", "Al", "Al", "O", "O", "O", "O", "Pt", "Pt", "Pt", "Pt", "Pt", "Pt", "Pt", "Pt", "Pt", "Pt", "Pt", "Pt", "Pt", "Pt", "Pt", "Sn", "Sn", "Sn", "Sn", "Sn", "Pt", "Pt", "Pt", "Pt", "Pt", "Pt", "Pt", "Pt", "Pt", "Pt", "Pt", "Pt", "Pt", "Pt", "Pt", "Sn", "Sn", "Sn", "Sn", "Sn", "Pt", "Pt", "Pt", "Pt", "Pt", "Pt", "Pt", "Pt", "Pt", "Pt", "Pt", "Pt", "Pt", "Pt", "Pt", "Sn", "Sn", "Sn", "Sn", "Sn", "Pt", "Pt", "Pt", "Pt", "Pt", "Pt", "Pt", "Pt", "Pt", "Pt", "Pt", "Pt", "Pt", "Pt", "Pt", "Sn", "Sn", "Sn", "Sn", "Sn"], "positions_angstrom": [[14.556, -4.508, 5.5], [16.19, -9.118, 5.5], [7.607, -4.986, 5.698], [5.972, -0.375, 5.698], [6.12, -4.339, 6.578], [7.754, -8.949, 6.578], [13.408, -4.277, 6.524], [15.042, -8.887, 6.524], [9.631, -3.502, 6.206], [11.266, -8.113, 6.206], [4.038, -7.967, 6.301], [2.404, -3.357, 6.301], [12.474, -5.483, 6.6], [10.839, -0.872, 6.6], [5.075, -5.73, 6.672], [3.44, -1.119, 6.672], [17.453, -9.068, 6.848], [15.818, -4.457, 6.848], [8.536, -4.394, 6.794], [10.171, -9.005, 6.794], [12.492, -3.057, 6.367], [14.127, -7.667, 6.367], [6.528, -7.723, 6.532], [4.894, -3.112, 6.532], [14.327, -4.064, 7.758], [15.962, -8.674, 7.758], [7.432, -3.61, 7.563], [9.066, -8.22, 7.563], [5.172, -7.215, 7.008], [3.538, -2.605, 7.008], [10.898, -2.571, 6.966], [12.533, -7.181, 6.966], [9.191, -5.428, 7.722], [7.557, -0.817, 7.722], [16.612, -5.625, 7.93], [14.977, -1.015, 7.93], [4.978, -7.388, 8.524], [3.343, -2.778, 8.524], [10.481, -2.66, 8.684], [12.116, -7.27, 8.684], [9.054, -5.771, 9.461], [7.42, -1.161, 9.461], [14.74, -1.158, 9.464], [16.375, -5.768, 9.464], [12.875, -5.079, 9.555], [11.241, -0.469, 9.555], [5.719, -4.921, 9.564], [4.084, -0.31, 9.564], [13.861, -2.377, 9.752], [15.496, -6.988, 9.752], [8.105, -7.186, 9.836], [6.471, -2.576, 9.836], [4.72, -6.314, 9.888], [3.085, -1.703, 9.888], [10.406, -1.707, 9.888], [12.04, -6.318, 9.888], [15.644, -4.514, 9.94], [17.279, -9.124, 9.94], [8.139, -4.413, 10.094], [9.77, -9.027, 10.102], [3.082, -5.859, 10.151], [1.447, -1.258, 10.155], [10.629, -5.836, 10.113], [8.994, -1.226, 10.109], [6.697, -3.998, 10.327], [8.33, -8.608, 10.332], [14.021, -4.01, 10.233], [15.65, -8.622, 10.297], [10.9, -2.468, 11.117], [12.539, -7.089, 11.114], [5.117, -7.142, 11.388], [3.54, -2.539, 11.369], [6.402, -4.056, 11.856], [8.03, -8.649, 11.861], [13.606, -3.972, 11.915], [15.3, -8.628, 12.012], [10.65, -2.617, 12.838], [12.268, -7.274, 12.832], [4.918, -7.21, 12.912], [3.307, -2.605, 12.887], [14.493, -1.899, 13.056], [16.051, -6.5, 13.086], [8.955, -6.095, 11.989], [7.329, -1.488, 12.003], [4.212, -8.491, 13.343], [2.567, -3.872, 13.292], [9.636, -4.017, 13.262], [11.238, -8.651, 13.313], [6.338, -2.667, 12.937], [7.944, -7.248, 12.931], [13.643, -3.167, 13.208], [15.27, -7.805, 13.313], [4.134, -6.019, 13.442], [2.558, -1.384, 13.388], [11.242, -5.897, 13.218], [9.603, -1.27, 13.268], [6.34, -7.142, 13.53], [4.722, -2.558, 13.543], [12.202, -2.738, 13.576], [13.792, -7.43, 13.622], [9.769, -5.528, 13.168], [8.109, -0.948, 13.224], [2.523, -5.495, 14.016], [0.964, -0.917, 14.026], [14.214, -4.116, 14.251], [15.844, -8.673, 14.415], [7.326, -1.809, 14.273], [8.96, -6.336, 14.257], [7.127, -4.073, 16.765], [6.113, -9.543, 16.683], [16.618, -5.766, 16.423], [12.343, -2.245, 16.733], [11.351, -7.733, 16.75], [9.696, -3.06, 16.768], [8.707, -8.586, 16.762], [4.517, -4.817, 16.696], [18.161, -10.369, 16.396], [13.942, -6.635, 16.77], [10.746, -10.53, 16.746], [6.512, -6.779, 16.728], [2.253, -3.054, 16.679], [15.94, -8.682, 16.539], [11.697, -4.953, 16.738], [9.151, -5.895, 16.523], [4.881, -2.143, 16.499], [3.955, -7.644, 16.588], [14.361, -3.996, 16.305], [13.369, -9.577, 16.6], [8.11, -7.037, 19.07], [3.855, -3.365, 19.062], [17.546, -8.865, 18.924], [13.309, -5.154, 19.074], [9.087, -1.492, 19.061], [10.719, -6.158, 19.073], [6.479, -2.463, 19.064], [5.516, -8.013, 19.075], [15.91, -4.338, 19.023], [14.981, -9.782, 18.973], [8.644, -4.274, 19.096], [7.644, -9.83, 19.07], [3.408, -6.132, 19.037], [13.892, -2.398, 19.032], [12.892, -7.943, 19.07], [10.254, -8.91, 18.986], [6.008, -5.222, 18.99], [1.772, -1.526, 18.924], [15.483, -7.044, 18.925], [11.245, -3.35, 19.004], [10.19, -4.586, 21.388], [9.224, -10.118, 21.388], [4.988, -6.43, 21.388], [15.391, -2.742, 21.388], [14.425, -8.274, 21.388], [7.589, -5.508, 21.388], [3.354, -1.82, 21.388], [17.026, -7.352, 21.388], [12.79, -3.664, 21.388], [11.824, -9.196, 21.388], [9.707, -7.352, 21.388], [5.471, -3.664, 21.388], [4.505, -9.196, 21.388], [14.908, -5.508, 21.388], [10.673, -1.82, 21.388], [8.072, -2.742, 21.388], [7.106, -8.274, 21.388], [2.871, -4.586, 21.388], [16.543, -10.118, 21.388], [12.307, -6.43, 21.388], [7.044, -3.971, 23.703], [6.078, -9.504, 23.703], [16.481, -5.815, 23.703], [12.246, -2.127, 23.703], [11.28, -7.66, 23.703], [9.645, -3.049, 23.703], [8.679, -8.582, 23.703], [4.443, -4.893, 23.703], [18.116, -10.426, 23.703], [13.88, -6.737, 23.703], [10.797, -10.426, 23.703], [6.561, -6.737, 23.703], [2.326, -3.049, 23.703], [15.998, -8.582, 23.703], [11.763, -4.893, 23.703], [9.162, -5.815, 23.703], [4.926, -2.127, 23.703], [3.96, -7.66, 23.703], [14.363, -3.971, 23.703], [13.397, -9.504, 23.703]]}, "notes_on_the_results": {"warnings": ["The face's reconstructions come from short searches, so the film or the bare face may prefer yet another."]}, "run_times": ["search of a film's placings with PET-MAD (188 atoms): 250 s on 16 vCPUs (AMD EPYC).", "r²SCAN+rVV10 relaxation of a slab, 6 runs (80 to 188 atoms): 189 to 1,133 s each on 16 vCPUs (AMD EPYC, Intel Xeon).", "r²SCAN+rVV10 single point of a bare slab, 2 runs (108 atoms): 60 to 79 s each on 16 vCPUs (Intel Xeon).", "r²SCAN+rVV10 single point of a bare film in the DFT code, 2 runs (80 atoms): 295 to 450 s each on 16 vCPUs (Intel Xeon).", "r²SCAN+rVV10 single point of a joined cell, 2 runs (188 atoms): 84 to 95 s each on 32 vCPUs (AMD EPYC).", "r²SCAN+rVV10 single point of a crystal (18 atoms): 8 s on 16 vCPUs (Intel Xeon).", "HSE06 single point of a crystal (18 atoms): 23 s on 16 vCPUs (Intel Xeon).", "search of a film's placings with PET-MAD (188 atoms): 250 s on 16 vCPUs (Intel Xeon).", "r²SCAN+rVV10 relaxation of a joined cell (188 atoms): 334 s on 32 vCPUs (AMD EPYC).", "r²SCAN+rVV10 relaxation of a bare slab, 3 runs (108 atoms): 197 to 3,254 s each on 16 vCPUs (Intel Xeon).", "r²SCAN+rVV10 relaxation of a bare film in the DFT code, 2 runs (80 atoms): 425 to 1,036 s each on 16 vCPUs (Intel Xeon)."]}